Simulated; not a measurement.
{"formula": "C7H10CuN2O6", "space_group": "P-1", "property": "Bader charges", "method": {"name": "r²SCAN+rVV10, with Bader's analysis of the density", "program": "our DFT code", "known_error": "In our tests on over 100 crystals, our DFT code's and VASP's mean charges of an element differed by 0.01 e in the median, and by about 0.3 e at most, in perchlorates, where our DFT code's match a calculation with all the electrons."}, "notes": ["Sites are numbered by element in the order of the structure's list, and are given only where an element's atoms differ by 0.05 e or more.", "A Bader charge is not an oxidation state: in a salt it's usually smaller, and in an alloy it also counts how the atoms share the space.", "Our own script averages the atoms' charges, and gives any maximum of the density on a bond between two like atoms of a non-metal or metalloid to those atoms.", "The remaining notes are on the crystal's structure and ground state.", "r²SCAN binds monovalent Cu in oxides too weakly against divalent Cu and the metal, by about 0.1 eV for each Cu atom in our test against measurement. So it makes Cu₂O unstable against CuO and Cu, though the real one is stable.", "Without a U, the gap in r²SCAN+rVV10 of a compound with moments on an open d shell can be several times too narrow.", "r²SCAN+rVV10 can choose the wrong magnetic order, or give one to a crystal that really has none."], "structure": {"cell": {"a": 7.232, "b": 7.923, "c": 9.049, "alpha": 112.46, "beta": 102.53, "gamma": 98.72}, "sites": [["N", "2i", 0.1194, 0.2533, 0.2892], ["N", "2i", 0.2907, 0.0238, 0.4013], ["H", "2i", 0.0557, 0.2551, 0.1776], ["H", "2i", 0.1037, 0.3668, 0.3844], ["H", "2i", 0.2621, 0.8165, 0.7085], ["H", "2i", 0.3006, 0.9969, 0.5038], ["H", "2i", 0.328, 0.9175, 0.3151], ["H", "2i", 0.3443, 0.1729, 0.1889], ["H", "2i", 0.3684, 0.0329, 0.823], ["H", "2i", 0.4067, 0.4125, 0.3349], ["H", "2i", 0.3936, 0.3096, 0.5631], ["H", "2i", 0.4341, 0.7787, 0.5336], ["Cu", "2i", 0.0127, 0.0225, 0.3141], ["C", "2i", 0.147, 0.3508, 0.7627], ["C", "2i", 0.1593, 0.3663, 0.9299], ["C", "2i", 0.2284, 0.5349, 0.7724], ["C", "2i", 0.267, 0.5614, 0.0514], ["C", "2i", 0.3205, 0.6625, 0.9521], ["C", "2i", 0.3303, 0.2696, 0.3078], ["C", "2i", 0.4104, 0.2141, 0.4458], ["O", "2i", 0.0694, 0.1967, 0.6326], ["O", "2i", 0.0846, 0.2322, 0.9562], ["O", "2i", 0.2224, 0.5801, 0.6537], ["O", "2i", 0.2616, 0.9464, 0.7201], ["O", "2i", 0.303, 0.6311, 0.2049], ["O", "2i", 0.4206, 0.8267, 0.0083]], "relaxed_in": "r²SCAN+rVV10", "starting_structure": "a measured one from the Crystallography Open Database"}, "values": {"mean_charges_e": {"N": -1.13, "H": 0.33, "Cu": 1.16, "C": 0.73, "O": -1.21}, "charges_of_unlike_sites_e": {"H1": 0.45, "H2": 0.44, "H3": 0.64, "H4": 0.44, "H5": 0.45, "H6": 0.06, "H7": 0.65, "H8": 0.05, "H9": 0.04, "H10": 0.05, "C1": 0.79, "C2": 0.88, "C3": 0.88, "C4": 0.95, "C5": 0.92, "C6": 0.32, "C7": 0.34, "O1": -1.19, "O2": -1.21, "O3": -1.21, "O4": -1.25, "O5": -1.2, "O6": -1.2}, "mean_basin_volumes_Å3": {"N": 12.1, "H": 3.8, "Cu": 10.3, "C": 7.4, "O": 16.5}}, "ground_state": {"method": "r²SCAN+rVV10", "program": "our DFT code", "energy_above_hull_meV_per_atom": 219, "magnetic_order": "antiferromagnetic"}, "notes_on_the_results": {"notes": ["The remaining notes are on the crystal's structure and ground state.", "Its volume ends 6% smaller than in the measured structure from which it began. The calculation leaves out thermal and zero-point expansion."]}, "run_times": {"this_property": ["Our DFT code, r²SCAN+rVV10 single point with Bader charges (104 atoms, 48 k-points, spin-polarised): 3.8 min on 16 vCPUs (AMD EPYC)."]}}